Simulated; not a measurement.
{"formula": "ScMg5Cu6", "space_group": "Cmmm", "property": "relaxed structure and formation energy", "method": {"name": "r²SCAN", "program": "dft", "known_error": "On alloys and other crystals with few anions or none in our tests, it missed measured formation enthalpies by 0.05 eV per atom and volumes by 1.5% on average. Its competing phases and elements may have used any of our builds. Put on one zero, their energies agreed within 0.13 meV per atom in nine of ten, but about one magnetic run in fifty ended in another state."}, "notes": ["A learned potential took the relaxation's first steps, and DFT finished it. No distortion of lower symmetry was looked for, except any that an order of spins or orbitals brings, so the crystal may be unstable against one.", "The hull is built from a list of measured and predicted phases of these elements, in the same method. Most of those were relaxed by a learned potential and then loosely by DFT, which in a few left the potential's cell as it was.", "In our tests the cohesive energies of 22 transition metals missed by 0.4 eV per atom on average, and a compound carries its elements' errors in proportion.", "The states at the Fermi level are averaged over about 0.1 eV.", "A label such as Mg1 counts that element's sites, in the structure's order.", "The formation energy is relative to hcp Sc (ferromagnetic in r²SCAN, unlike the real metal; the moments lower that metal by about 40 meV per Sc atom), hcp Mg and fcc Cu.", "Our list of phases has no other structure of this formula, so none was compared."], "values": {"formation_energy_eV_per_atom": -0.092, "energy_above_hull_meV_per_atom": 69, "cohesive_energy_eV_per_atom": 3.09, "band_gap_eV": 0.0, "states_at_fermi_level_per_eV_per_atom": 0.36, "unenhanced_sommerfeld_coefficient_mJ_per_K2_per_mol_of_atoms": 0.85, "density_g_per_cm3": 4.87, "volume_Å3_per_atom": 15.55, "magnetic_order": "none", "dimensions_of_bonding": 3, "is_polar": false, "nearest_neighbours_Å": {"Mg–Cu": 2.69, "Sc–Cu": 2.71}, "neighbours": {"Sc": "8 Cu (4 at 2.71 and 4 at 2.74 Å) and 6 Mg (2 at 3.15 and 4 at 3.17 Å)", "Mg1": "8 Cu (4 at 2.69 and 4 at 2.75 Å), 4 Mg at 3.11 Å and 2 Sc at 3.15 Å", "Mg2": "8 Cu (2 at 2.71, 2 at 2.73 and 4 at 2.75 Å), 4 Mg (2 at 3.08 and 2 at 3.15 Å) and 2 Sc at 3.17 Å", "Mg3": "8 Cu (6 at 2.70 and 2 at 2.73 Å) and 6 Mg (2 at 3.11, 2 at 3.15 and 2 at 3.21 Å)", "Cu1": "6 Mg (2 at 2.70, 2 at 2.73 and 2 at 2.75 Å), 2 Sc at 2.71 Å and 6 Cu (1 at 3.07, 4 at 3.14 and 1 at 3.23 Å)", "Cu2": "7 Mg at 2.69 to 2.75 Å, 1 Sc at 2.74 Å and 5 Cu (1 at 3.06 and 4 at 3.14 Å)"}, "lowest_mixture_of_other_formulas": [{"formula": "Mg2Cu", "space_group": "Fddd", "share_of_atoms": 0.5, "formation_energy_eV_per_atom": -0.095, "structure_is_from": "the Materials Project"}, {"formula": "ScMgCu4", "space_group": "F-43m", "share_of_atoms": 0.5, "formation_energy_eV_per_atom": -0.226, "structure_is_by_analogy": true}], "energy_above_that_mixture_meV_per_atom": 69}, "structure": {"cell": {"a": 4.456, "b": 13.293, "c": 6.3}, "sites": [["Sc", "2a", 0, 0, 0], ["Mg", "2d", 0, 0, 0.5], ["Mg", "4i", 0, 0.3302, 0], ["Mg", "4j", 0, 0.3368, 0.5], ["Cu", "4l", 0, 0.5, 0.2437], ["Cu", "8n", 0, 0.1666, 0.257]], "relaxed_in": "r²SCAN", "before_relaxation": {"source": "a calculated one from the Alexandria database", "space_group": "P2/m", "cell": {"a": 4.48, "b": 6.398, "c": 7.024, "beta": 107.83}, "sites": [["Sc", "1a", 0, 0, 0], ["Mg", "1b", 0, 0.5, 0], ["Mg", "2m", 0.3291, 0, 0.6615], ["Mg", "2n", 0.3334, 0.5, 0.6715], ["Cu", "2j", 0.5, 0.2463, 0], ["Cu", "4o", 0.1704, 0.2551, 0.3327]]}}, "notes_on_the_results": {"notes": ["The crystal's relaxation began in space group P2/m with 12 atoms in the primitive cell, and ended within 0.03 Å of the higher symmetry of space group Cmmm.", "No lower state came from starting with parallel spins."]}, "run_times": {"relaxation_and_ground_state": ["The learned potential PET-MAD, first guess at the structure, which DFT may not use (12 atoms): 11 s on 4 vCPUs (Intel Xeon).", "r²SCAN single point, 2 runs (12 atoms): 13 s (60 k-points, spin-polarised) and 14 s (162 k-points, light settings) on 4 vCPUs (AMD EPYC).", "r²SCAN single point, 2 runs (12 atoms, 162 k-points, spin-polarised, light settings): 8 to 11 s each on 16 vCPUs.", "r²SCAN relaxation, 2 runs (12 atoms): 16 s (192 k-points, 7 steps) and 19 s (480 k-points, 4 steps) on 16 vCPUs (AMD EPYC).", "r²SCAN single point with band energies (12 atoms, 270 k-points, bands at 340 k-points): 12 s on 16 vCPUs (AMD EPYC).", "Together these used 20 vCPU-minutes."]}}